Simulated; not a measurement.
{"formula": "Ca4MgTa3N8", "space_group": "R-3m", "property": "relaxed structure and formation energy", "method": {"name": "r²SCAN", "program": "dft", "known_error": "On compounds other than oxides and halides in our tests, it missed measured formation enthalpies by 0.06 eV per atom and volumes by 1.6% on average. Its competing phases and elements may have used any of our builds. Put on one zero, their energies agreed within 0.13 meV per atom in nine of ten, but about one magnetic run in fifty ended in another state."}, "notes": ["A learned potential took the relaxation's first steps, and DFT finished it. No distortion of lower symmetry was looked for, except any that an order of spins or orbitals brings, so the crystal may be unstable against one.", "The values with spin–orbit coupling rest on a further run, with no atom moved. All the others leave it out.", "The hull is built from a list of measured and predicted phases of these elements, in the same method. Most of those were relaxed by a learned potential and then loosely by DFT, which in a few left the potential's cell as it was.", "In our tests the cohesive energies of 22 transition metals missed by 0.4 eV per atom on average, and a compound carries its elements' errors in proportion.", "The states at the Fermi level are averaged over about 0.1 eV.", "A label such as Ca1 counts that element's sites, in the structure's order.", "The formation energy is relative to fcc Ca, hcp Mg, bcc Ta and N₂ molecules.", "Our list of phases has no other structure of this formula, so none was compared."], "structure": {"cell": {"a": 6.375, "c": 16.499}, "sites": [["Ca", "3a", 0, 0, 0], ["Ca", "9e", 0.5, 0, 0], ["Mg", "3b", 0, 0, 0.5], ["Ta", "9d", 0.5, 0, 0.5], ["N", "6c", 0, 0, 0.2376], ["N", "18h", 0.159, 0.841, 0.0973]], "relaxed_in": "r²SCAN", "before_relaxation": {"source": "a calculated one from the Alexandria database", "space_group": "R-3m", "cell": {"a": 6.416, "c": 16.588}, "sites": [["Ca", "3a", 0, 0, 0], ["Ca", "9e", 0.5, 0, 0], ["Mg", "3b", 0, 0, 0.5], ["Ta", "9d", 0.5, 0, 0.5], ["N", "6c", 0, 0, 0.2378], ["N", "18h", 0.159, 0.841, 0.0972]]}}, "values": {"formation_energy_eV_per_atom": -1.422, "energy_above_hull_meV_per_atom": 29, "cohesive_energy_eV_per_atom": 5.94, "band_gap_eV": 0.0, "states_at_fermi_level_per_eV_per_atom": 0.13, "unenhanced_sommerfeld_coefficient_mJ_per_K2_per_mol_of_atoms": 0.31, "density_g_per_cm3": 7.2, "volume_Å3_per_atom": 12.1, "magnetic_order": "none", "formation_energy_with_spin_orbit_eV_per_atom": -1.419, "band_gap_with_spin_orbit_eV": 0.0, "states_at_fermi_level_with_spin_orbit_per_eV_per_atom": 0.13, "dimensions_of_bonding": 3, "is_polar": false, "nearest_neighbours_Å": {"Ta–N": 2.13, "Mg–N": 2.24, "Ca–N": 2.38}, "neighbours": {"Ca1": "6 N at 2.38 Å [CaN₆ octahedron, angles 79 to 101°]", "Ca2": "6 N (2 at 2.43 and 4 at 2.48 Å) [CaN₆ octahedron, angles 81 to 99°]", "Mg": "6 N at 2.24 Å [MgN₆ octahedron, angles 84 to 96°]", "Ta": "6 N (4 at 2.13 and 2 at 2.18 Å), 4 Ta at 3.19 Å and 2 Mg at 3.19 Å [TaN₆ octahedron, angles 85 to 95°]", "N1": "3 Ta at 2.18 Å and 3 Ca at 2.43 Å", "N2": "2 Ta at 2.13 Å, 1 Mg at 2.24 Å and 3 Ca (1 at 2.38 and 2 at 2.48 Å)"}, "shortest_distances_of_other_pairs_Å": {"Ca–Ca": 3.19, "Ca–Mg": 3.31, "Ca–Ta": 3.31}, "lowest_mixture_of_other_formulas": [{"formula": "Ca2TaN3", "space_group": "Cmc2_1", "share_of_atoms": 0.75, "formation_energy_eV_per_atom": -1.48, "structure_is_by_analogy": true}, {"formula": "Mg2TaN3", "space_group": "C2/m", "share_of_atoms": 0.125, "formation_energy_eV_per_atom": -1.323, "structure_is_by_analogy": true}, {"formula": "MgTa2N3", "space_group": "P6_3/mcm", "share_of_atoms": 0.125, "formation_energy_eV_per_atom": -1.404, "structure_is_from": "the Materials Project"}], "energy_above_that_mixture_meV_per_atom": 29}, "notes_on_the_results": {"notes": ["Through its 6 N, Ca1 shares edges with 6 Ca and 6 Ta, and corners with 6 Mg. Through its 6 N, Ca2 shares edges with 6 Ca, 2 Mg and 4 Ta, and corners with 6 Ta. Through its 6 N, Mg shares edges with 6 Ca and 6 Ta, and corners with 6 Ca. Through its 6 N, Ta shares edges with 6 Ca, 2 Mg and 4 Ta, and corners with 6 Ca.", "No lower state came from starting with parallel spins.", "Its Fermi level lies about 0.9 eV above a gap of about 0.5 eV, with 1 electron between them for every 16 atoms."]}, "run_times": {"relaxation_and_ground_state": ["The learned potential PET-MAD, first guess at the structure, which DFT may not use (16 atoms): 14 s on 4 vCPUs (AMD EPYC).", "r²SCAN single point, 2 runs (16 atoms): 18 s (6×6×6 k-mesh, light settings) and 28 s (4×4×4 k-mesh, spin-polarised) on 4 vCPUs (Intel Xeon).", "r²SCAN single point, 3 runs (16 atoms): from 7 s (6×6×6 k-mesh, spin-polarised, light settings) to 30 s (11×11×11 k-mesh) on 16 vCPUs, summing to 46 s.", "r²SCAN relaxation (16 atoms, 6×6×6 k-mesh, 6 steps): 7 s on 16 vCPUs (AMD EPYC).", "r²SCAN single point with band energies (16 atoms, 6×6×6 k-mesh, bands at 162 k-points): 8 s on 16 vCPUs (AMD EPYC).", "r²SCAN single point with density of states (16 atoms, 98 k-points, 784-point k-mesh for the density of states): 26 s on 16 vCPUs (Intel Xeon).", "r²SCAN+SOC single point with density of states (16 atoms, 98 k-points, 784-point k-mesh for the density of states): 24 s on 16 vCPUs (AMD EPYC).", "Together these used 34 vCPU-minutes."]}}